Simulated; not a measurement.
{"formula": "Sr4RhAu", "space_group": "P4/mmm", "property": "Mössbauer parameters", "of": {"nucleus": "197Au"}, "method": {"name": "r²SCAN", "program": "dft", "known_error": "Those of linear gold(I) were 11 to 38% too small, and those of square-planar gold(III) up to 1.9 mm/s off, most of all where the measured one is near zero."}, "notes": ["Spin–orbit coupling is left out, which can move the gradients at and beside Au. In our tests it moved some heavy elements' by next to nothing, and Bi's in Bi₂Se₃ by over half.", "The line was fitted to shifts from −1.47 to +2.45 mm/s, so one outside that range may be further off."], "values": {"sites": {"Au": {"isomer_shift_mm_per_s": null, "quadrupole_splitting_mm_per_s": -0.12, "Vzz_1e21_V_per_m2": -1.14, "asymmetry": 0, "Vzz_axis": "along c"}}}, "structure": {"cell": {"a": 5.247, "c": 7.48}, "sites": [["Sr", "4i", 0, 0.5, 0.2379], ["Rh", "1a", 0, 0, 0], ["Au", "1d", 0.5, 0.5, 0.5]], "relaxed_in": "r²SCAN", "starting_structure": "a calculated one from the Alexandria database"}, "ground_state": {"method": "r²SCAN", "program": "dft", "energy_above_hull_meV_per_atom": 28, "magnetic_order": "none"}, "notes_on_the_results": {"notes": ["The parameters are for atoms at rest. Velocities are for the γ ray of 77.3 keV. The splitting has the sign of eQVzz, for the ground level's tabulated quadrupole moment Q of +547 mb (Stone, IAEA, INDC(NDS)-0833, 2021).", "At Au the isomer shift comes out as +7.59 mm/s.", "At Au, a coarser mesh of k-points changes the quadrupole splitting by 0.02 mm/s.", "By Löwdin's projections in the DFT code, Au's d orbitals hold 9.69 electrons, and dxy + dx²−y² − (dxz + dyz)/2 − dz² is +0.01, with z along the axis of Vzz. These counts move charge from anions to cations, so they compare only between sites with like neighbours, and to about 0.03 electron. A positive imbalance makes Vzz more positive, but uneven p orbitals, which aren't counted, often outweigh it.", "The isomer shift is against a source in Pt, from the density at the nucleus by a straight line that is fitted to the measured shifts of 12 sites. It misses those by nearly a fifth of their range, so the shift isn't given as a value."]}, "run_times": {"this_property": ["r²SCAN single point with electric field gradients (6 atoms, 1,936 k-points): 48 s on 4 vCPUs (Intel Xeon).", "r²SCAN single point with electric field gradients on a coarser k-mesh as a check (6 atoms, 864 k-points): 18 s on 4 vCPUs (Intel Xeon).", "r²SCAN single point (6 atoms, 490 k-points): 15 s on 4 vCPUs (AMD EPYC).", "Together these used 5.4 vCPU-minutes."]}}